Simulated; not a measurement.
{"formula": "Y3Sc2Al3O12", "space_group": "Ia-3d", "property": "formation and cohesive energy", "units": {"formation energy": "eV per atom", "cohesive energy": "eV per atom"}, "notes": ["These energies are for 0 K, without zero-point motion, and without spin–orbit coupling unless their method names it.", "The starting structure is a calculated one from the Materials Project, with 80 atoms in the primitive cell.", "A method without structure_from relaxed the crystal itself. Its time sums all of its runs on this crystal, with any search of magnetic orders. A method with structure_from starts from that ground state, whose runs its time leaves out, and so does one with relaxed_again_from, which then relaxes the crystal by its own method. Runs on elements and free atoms, which many crystals share, are mostly left out too. Machines differ, so like runs' times can differ severalfold. K-points are counted before symmetry."], "calculated": {"the local density approximation": [{"method": "LDA", "program": "our DFT code", "notes": ["Its PAW files were made for PBE, and in tests two programs' LDA formation energies typically differed by 0.01 eV per atom, and by 0.02 in oxides."], "values": {"formation energy": -3.771}, "vCPU_hours": 0.32, "longest_run": "Our DFT code, LDA single point (80 atoms, 3×3×3 k-mesh, spin-polarised): 18 s on 16 vCPUs (AMD EPYC)"}], "GGAs": [{"method": "BLYP", "program": "our DFT code", "values": {"formation energy": -3.59}, "vCPU_hours": 0.4, "longest_run": "Our DFT code, BLYP single point (80 atoms, 3×3×3 k-mesh, spin-polarised): 17 s on 16 vCPUs (AMD EPYC)"}, {"method": "PBE", "program": "VASP 6.6.1", "values": {"formation energy": -3.39}}, {"method": "PBE", "program": "our DFT code", "values": {"formation energy": -3.385}, "vCPU_hours": 0.39, "longest_run": "Our DFT code, PBE single point with band energies (80 atoms, 3×3×3 k-mesh, bands at 8 k-points): 17 s on 16 vCPUs (AMD EPYC)"}, {"method": "PBEsol", "program": "our DFT code", "values": {"formation energy": -3.472}, "vCPU_hours": 0.35, "longest_run": "Our DFT code, PBEsol relaxation (80 atoms, 3×3×3 k-mesh, 5 steps): 23 s on 16 vCPUs (AMD EPYC)"}, {"method": "PBEsol", "program": "VASP 6.6.1", "values": {"formation energy": -3.482}}, {"method": "revPBE", "program": "our DFT code", "values": {"formation energy": -3.221}, "vCPU_hours": 0.43, "longest_run": "Our DFT code, revPBE relaxation (80 atoms, 3×3×3 k-mesh, 5 steps): 20 s on 16 vCPUs (AMD EPYC)", "notes_on_the_results": {"notes": ["Its formation energy is from hcp Y (space group P6_3/mmc), hcp Sc (space group P6_3/mmc, ferromagnetic in revPBE, unlike the real metal), fcc Al (space group Fm-3m) and O₂ molecules."]}}, {"method": "RPBE", "program": "our DFT code", "values": {"formation energy": -3.203}, "vCPU_hours": 0.44, "longest_run": "Our DFT code, RPBE single point (80 atoms, 3×3×3 k-mesh, spin-polarised): 18 s on 16 vCPUs (AMD EPYC)", "notes_on_the_results": {"notes": ["Its formation energy is from hcp Y (space group P6_3/mmc), hcp Sc (space group P6_3/mmc, ferromagnetic in RPBE, unlike the real metal), fcc Al (space group Fm-3m) and O₂ molecules."]}}], "GGAs with dispersion forces": [{"method": "BEEF-vdW", "program": "VASP 6.6.1", "values": {"formation energy": -3.447}, "notes_on_the_results": {"notes": ["Its formation energy is from hcp Y (space group P6_3/mmc), hcp Sc (space group P6_3/mmc, ferromagnetic in BEEF-vdW, unlike the real metal), fcc Al (space group Fm-3m) and O₂ molecules."]}}, {"method": "optB86b-vdW", "program": "VASP 6.6.1", "values": {"formation energy": -3.617}}, {"method": "PBE+D3", "program": "our DFT code", "values": {"formation energy": -3.469}, "vCPU_hours": 0.44, "longest_run": "Our DFT code, PBE+D3 relaxation (80 atoms, 3×3×3 k-mesh, 5 steps): 18 s on 16 vCPUs (AMD EPYC)"}, {"method": "rev-vdW-DF2", "program": "VASP 6.6.1", "values": {"formation energy": -3.608}}, {"method": "revPBE+D3", "program": "our DFT code", "values": {"formation energy": -3.386}, "vCPU_hours": 0.39, "longest_run": "Our DFT code, revPBE+D3 single point (80 atoms, 3×3×3 k-mesh, spin-polarised): 17 s on 16 vCPUs (AMD EPYC)"}, {"method": "rVV10", "program": "VASP 6.6.1", "values": {"formation energy": -3.626}}, {"method": "vdW-DF-cx", "program": "VASP 6.6.1", "values": {"formation energy": -3.553}}, {"method": "vdW-DF2", "program": "VASP 6.6.1", "values": {"formation energy": -3.798}}, {"method": "vdW-DF3-opt2", "program": "VASP 6.6.1", "values": {"formation energy": -3.644}}], "meta-GGAs": [{"method": "LAK", "program": "VASP 6.6.1", "values": {"formation energy": -3.7}, "notes_on_the_results": {"notes": ["Its formation energy is from hcp Y (space group P6_3/mmc, ferromagnetic in LAK, unlike the real metal), hcp Sc (space group P6_3/mmc, ferromagnetic in LAK, unlike the real metal), fcc Al (space group Fm-3m) and O₂ molecules."]}}, {"method": "MS2", "program": "VASP 6.6.1", "values": {"formation energy": -3.527}, "notes_on_the_results": {"notes": ["Its formation energy is from hcp Y (space group P6_3/mmc, ferromagnetic in MS2, unlike the real metal), hcp Sc (space group P6_3/mmc, ferromagnetic in MS2, unlike the real metal), fcc Al (space group Fm-3m) and O₂ molecules."]}}, {"method": "revTPSS", "program": "VASP 6.6.1", "notes": ["In our tests this functional took one or more elements, which it isn't run on, to energies that seem too low by over 0.1 eV per atom. A compound could do the same."], "values": {"formation energy": -3.459}}, {"method": "r²SCAN", "program": "our DFT code", "values": {"formation energy": -3.707, "cohesive energy": 6.97}, "vCPU_hours": 0.45, "longest_run": "Our DFT code, r²SCAN single point with band energies (80 atoms, 3×3×3 k-mesh, bands at 8 k-points): 24 s on 16 vCPUs (AMD EPYC)", "notes_on_the_results": {"notes": ["Its formation energy is from hcp Y (space group P6_3/mmc, ferromagnetic in r²SCAN, unlike the real metal; the moments lower it by about 40 meV per atom), hcp Sc (space group P6_3/mmc, ferromagnetic in r²SCAN, unlike the real metal; the moments lower it by about 40 meV per atom), fcc Al (space group Fm-3m) and O₂ molecules."]}}, {"method": "r²SCAN", "program": "VASP 6.6.1", "values": {"formation energy": -3.717, "cohesive energy": 6.96}, "notes_on_the_results": {"notes": ["Its formation energy is from hcp Y (space group P6_3/mmc, ferromagnetic in r²SCAN, unlike the real metal; the moments lower it by about 40 meV per atom), hcp Sc (space group P6_3/mmc, ferromagnetic in r²SCAN, unlike the real metal; the moments lower it by about 40 meV per atom), fcc Al (space group Fm-3m) and O₂ molecules."]}}, {"method": "r²SCAN", "program": "ABINIT 10.8.3", "notes": ["With this program's PAW files, the formation energies of some oxides, nitrides and fluorides lay 0.04 to 0.07 eV per atom from another program's in tests."], "values": {"formation energy": -3.699}, "notes_on_the_results": {"notes": ["Its formation energy is from hcp Y (space group P6_3/mmc, ferromagnetic in r²SCAN, unlike the real metal; the moments lower it by about 40 meV per atom), hcp Sc (space group P6_3/mmc, ferromagnetic in r²SCAN, unlike the real metal; the moments lower it by about 40 meV per atom), fcc Al (space group Fm-3m) and O₂ molecules."]}}, {"method": "r²SCAN+D3", "program": "our DFT code", "values": {"formation energy": -3.749}, "vCPU_hours": 0.36, "longest_run": "Our DFT code, r²SCAN+D3 single point (80 atoms, 4×4×4 k-mesh): 17 s on 16 vCPUs (AMD EPYC)", "notes_on_the_results": {"notes": ["Its formation energy is from hcp Y (space group P6_3/mmc, ferromagnetic in r²SCAN+D3, unlike the real metal; the moments lower it by about 40 meV per atom), hcp Sc (space group P6_3/mmc, ferromagnetic in r²SCAN+D3, unlike the real metal; the moments lower it by about 40 meV per atom), fcc Al (space group Fm-3m) and O₂ molecules."]}}, {"method": "r²SCAN+D4", "program": "our DFT code", "values": {"formation energy": -3.758}, "vCPU_hours": 0.36, "longest_run": "Our DFT code, r²SCAN+D4 single point (80 atoms, 4×4×4 k-mesh): 18 s on 16 vCPUs (AMD EPYC)", "notes_on_the_results": {"notes": ["Its formation energy is from hcp Y (space group P6_3/mmc, ferromagnetic in r²SCAN+D4, unlike the real metal; the moments lower it by about 40 meV per atom), hcp Sc (space group P6_3/mmc, ferromagnetic in r²SCAN+D4, unlike the real metal; the moments lower it by about 40 meV per atom), fcc Al (space group Fm-3m) and O₂ molecules."]}}, {"method": "r²SCAN+rVV10", "program": "our DFT code", "values": {"formation energy": -3.763, "cohesive energy": 7.11}, "vCPU_hours": 0.24, "H100_GPU_hours": 0.0009, "longest_run": "Our DFT code, r²SCAN+rVV10 relaxation (80 atoms, 3×3×3 k-mesh, 5 steps): 59 s on 4 vCPUs (Intel Xeon 6975P-C)", "notes_on_the_results": {"notes": ["Its formation energy is from hcp Y (space group P6_3/mmc, ferromagnetic in r²SCAN+rVV10, unlike the real metal; the moments lower it by about 40 meV per atom), hcp Sc (space group P6_3/mmc, ferromagnetic in r²SCAN+rVV10, unlike the real metal; the moments lower it by about 40 meV per atom), fcc Al (space group Fm-3m) and O₂ molecules."]}}, {"method": "SCAN", "program": "VASP 6.6.1", "values": {"formation energy": -3.752}, "notes_on_the_results": {"notes": ["Its formation energy is from hcp Y (space group P6_3/mmc, ferromagnetic in SCAN, unlike the real metal), hcp Sc (space group P6_3/mmc, ferromagnetic in SCAN, unlike the real metal), fcc Al (space group Fm-3m) and O₂ molecules."]}}], "hybrid functionals": [{"method": "B3LYP", "program": "our DFT code", "values": {"formation energy": -3.79}, "vCPU_hours": 1.8, "longest_run": "Our DFT code, B3LYP relaxation (80 atoms, 2×2×2 k-mesh, 5 steps): 1.9 min on 32 vCPUs (AMD EPYC)", "notes_on_the_results": {"notes": ["Its formation energy is from hcp Y (space group P6_3/mmc, antiferromagnetic in the lowest state that our search found in B3LYP, unlike the real metal), hcp Sc (space group P6_3/mmc, ferromagnetic in the lowest state that our search found in B3LYP, unlike the real metal), fcc Al (space group Fm-3m) and O₂ molecules."]}}, {"method": "HSE06", "program": "our DFT code", "values": {"formation energy": -3.557}, "vCPU_hours": 1.5, "longest_run": "Our DFT code, HSE06 single point (80 atoms, 2×2×2 k-mesh): 55 s on 32 vCPUs (Intel Xeon)", "notes_on_the_results": {"notes": ["Its formation energy is from hcp Y (space group P6_3/mmc, ferromagnetic in the lowest state that our search found in HSE06, unlike the real metal; the moments lower it by about 50 meV per atom), hcp Sc (space group P6_3/mmc, ferromagnetic in the lowest state that our search found in HSE06, unlike the real metal; the moments lower it by about 60 meV per atom), fcc Al (space group Fm-3m) and O₂ molecules."]}}, {"method": "HSE06", "program": "VASP 6.6.1", "values": {"formation energy": -3.562}, "notes_on_the_results": {"notes": ["Its formation energy is from hcp Y (space group P6_3/mmc, ferromagnetic in the lowest state that our search found in HSE06, unlike the real metal; the moments lower it by about 50 meV per atom), hcp Sc (space group P6_3/mmc, ferromagnetic in the lowest state that our search found in HSE06, unlike the real metal; the moments lower it by about 60 meV per atom), fcc Al (space group Fm-3m) and O₂ molecules."]}}, {"method": "HSE06+D3", "program": "our DFT code", "values": {"formation energy": -3.646}, "vCPU_hours": 1.5, "longest_run": "Our DFT code, HSE06+D3 relaxation (80 atoms, 2×2×2 k-mesh, 5 steps): 80 s on 32 vCPUs (AMD EPYC)", "notes_on_the_results": {"notes": ["Its formation energy is from hcp Y (space group P6_3/mmc, antiferromagnetic in the lowest state that our search found in HSE06+D3, unlike the real metal), hcp Sc (space group P6_3/mmc, ferromagnetic in the lowest state that our search found in HSE06+D3, unlike the real metal; the moments lower it by about 60 meV per atom), fcc Al (space group Fm-3m) and O₂ molecules."]}}, {"method": "HSEsol", "program": "our DFT code", "values": {"formation energy": -3.653}, "vCPU_hours": 4.9, "longest_run": "Our DFT code, HSEsol relaxation (80 atoms, 2×2×2 k-mesh, 5 steps): 6.2 min on 32 vCPUs (AMD EPYC)", "notes_on_the_results": {"notes": ["Its formation energy is from hcp Y (space group P6_3/mmc, ferromagnetic in the lowest state that our search found in HSEsol, unlike the real metal), hcp Sc (space group P6_3/mmc, ferromagnetic in the lowest state that our search found in HSEsol, unlike the real metal), fcc Al (space group Fm-3m) and O₂ molecules."]}}, {"method": "PBE0", "program": "our DFT code", "values": {"formation energy": -3.575}, "vCPU_hours": 2.1, "longest_run": "Our DFT code, PBE0 relaxation (80 atoms, 2×2×2 k-mesh, 4 steps): 2.4 min on 32 vCPUs (Intel Xeon)", "notes_on_the_results": {"notes": ["Its formation energy is from hcp Y (space group P6_3/mmc, ferromagnetic in the lowest state that our search found in PBE0, unlike the real metal), hcp Sc (space group P6_3/mmc, ferromagnetic in the lowest state that our search found in PBE0, unlike the real metal), fcc Al (space group Fm-3m) and O₂ molecules."]}}, {"method": "r²SCAN0", "program": "our DFT code", "values": {"formation energy": -3.785}, "vCPU_hours": 1.6, "longest_run": "Our DFT code, r²SCAN0 relaxation (80 atoms, 2×2×2 k-mesh, 5 steps): 83 s on 32 vCPUs (AMD EPYC)", "notes_on_the_results": {"notes": ["Its formation energy is from hcp Y (space group P6_3/mmc, antiferromagnetic in the lowest state that our search found in r²SCAN0, unlike the real metal), hcp Sc (space group P6_3/mmc, ferromagnetic in the lowest state that our search found in r²SCAN0, unlike the real metal), fcc Al (space group Fm-3m) and O₂ molecules."]}}, {"method": "r²SCANh", "program": "our DFT code", "values": {"formation energy": -3.739}, "vCPU_hours": 1.3, "longest_run": "Our DFT code, r²SCANh relaxation (80 atoms, 2×2×2 k-mesh, 5 steps): 66 s on 32 vCPUs (AMD EPYC)", "notes_on_the_results": {"notes": ["Its formation energy is from hcp Y (space group P6_3/mmc, ferromagnetic in the lowest state that our search found in r²SCANh, unlike the real metal; the moments lower it by about 75 meV per atom), hcp Sc (space group P6_3/mmc, ferromagnetic in the lowest state that our search found in r²SCANh, unlike the real metal; the moments lower it by about 75 meV per atom), fcc Al (space group Fm-3m) and O₂ molecules."]}}]}, "without_a_value": [{"methods": ["AM05 in VASP"], "why": "Our set-up doesn't run it."}, {"methods": ["optB88-vdW in VASP"], "why": "Our set-up doesn't run it."}, {"methods": ["r²SCAN-L in VASP"], "why": "Our set-up doesn't run it."}, {"methods": ["OFR2 in VASP"], "why": "Our set-up doesn't run it."}]}